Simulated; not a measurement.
{"formula": "MnRu4Ga3", "space_group": "I4/mmm", "property": "Bader charges", "method": {"name": "r²SCAN, with Bader's analysis of the density", "program": "our DFT code", "known_error": "In our tests on over 100 crystals, our DFT code's and VASP's mean charges of an element differed by 0.01 e in the median, and by about 0.3 e at most, in perchlorates, where our DFT code's match a calculation with all the electrons."}, "notes": ["A Bader charge is not an oxidation state: in a salt it's usually smaller, and in an alloy it also counts how the atoms share the space.", "Our own script averages the atoms' charges, and gives any maximum of the density on a bond between two like atoms of a non-metal or metalloid to those atoms.", "Electrons between the atoms, as in an electride, count as an atom's unless the density has a maximum there.", "The remaining notes are on the crystal's structure and ground state.", "r²SCAN can give a metal moments that are too large, or that the real one lacks, and can choose the wrong order."], "values": {"mean_charges_e": {"Mn": 0.77, "Ru": -0.57, "Ga": 0.5}, "mean_basin_volumes_Å3": {"Mn": 9.8, "Ru": 16.1, "Ga": 10.9}}, "structure": {"cell": {"a": 4.226, "c": 11.978}, "sites": [["Mn", "2a", 0, 0, 0], ["Ru", "8g", 0, 0.5, 0.1249], ["Ga", "2b", 0, 0, 0.5], ["Ga", "4e", 0, 0, 0.2496]], "relaxed_in": "r²SCAN", "starting_structure": "a calculated one from the Alexandria database"}, "ground_state": {"method": "r²SCAN", "program": "our DFT code", "energy_above_hull_meV_per_atom": 0, "magnetic_order": "antiferromagnetic"}, "run_times": {"this_property": ["Our DFT code, r²SCAN single point with Bader charges (32 atoms, 288 k-points, spin-polarised): 1.8 min on 16 vCPUs (AMD EPYC)."]}}